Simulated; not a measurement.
{"formula": "Zn3Ga2Se6", "space_group": "R3", "property": "infrared spectrum", "method": {"name": "r²SCAN, from the harmonic vibrations at Γ and the Born charges", "program": "dft", "known_error": "In our tests of r²SCAN on 200 measured infrared and Raman lines of 41 crystals, half of the frequencies were within 1.6% and nine in ten within 7%, soft ones worst, but no intensity was compared with a measurement."}, "notes": ["By symmetry, the optical modes are 10A + 10E, seen in both Raman and infrared spectra.", "Only a few kinds of bond are examined in naming a mode's motion, so it may also stretch others.", "The lines are at their harmonic, transverse frequencies. Stability away from Γ wasn't calculated. Intensities are areas, averaged over directions and for a mole of the formula as it's written. A relative one has the largest as 100. Brackets give the direction of the field that is absorbed. Only the main shares of the kinetic energy are given.", "The remaining notes are on the crystal's structure and ground state.", "The gap in r²SCAN is typically 20 to 30% too narrow, by our tests."], "values": {"infrared_active_lines": 20, "strongest_line_cm-1": 236, "its_intensity_km_per_mol": 523, "total_intensity_km_per_mol": 1982, "highest_polar_longitudinal_frequency_cm-1": 271, "lines": [{"frequency_cm-1": 55, "symmetry": "E (⊥ c)", "relative_intensity": 0, "raman_active": true, "kinetic_energy": "Se 54%, Zn 27%, Ga 19%"}, {"frequency_cm-1": 72, "symmetry": "E (⊥ c)", "relative_intensity": 2, "raman_active": true, "kinetic_energy": "Zn 48%, Se 46%"}, {"frequency_cm-1": 76, "symmetry": "A (∥ c)", "relative_intensity": 2, "raman_active": true, "kinetic_energy": "Se 58%, Ga 22%, Zn 19%"}, {"frequency_cm-1": 81, "symmetry": "A (∥ c)", "relative_intensity": 1, "raman_active": true, "kinetic_energy": "Se 52%, Ga 28%, Zn 20%"}, {"frequency_cm-1": 92, "symmetry": "E (⊥ c)", "relative_intensity": 2, "raman_active": true, "kinetic_energy": "Zn 66%, Se 32%"}, {"frequency_cm-1": 111, "symmetry": "E (⊥ c)", "relative_intensity": 4, "raman_active": true, "kinetic_energy": "Se 58%, Ga 39%"}, {"frequency_cm-1": 126, "symmetry": "A (∥ c)", "relative_intensity": 3, "raman_active": true, "kinetic_energy": "Se 80%, Zn 18%"}, {"frequency_cm-1": 161, "symmetry": "A (∥ c)", "relative_intensity": 9, "raman_active": true, "kinetic_energy": "Zn 69%, Se 24%", "motion": "stretches Zn–Se"}, {"frequency_cm-1": 174, "symmetry": "E (⊥ c)", "relative_intensity": 15, "raman_active": true, "kinetic_energy": "Se 80%, Zn 18%", "motion": "stretches Zn–Se"}, {"frequency_cm-1": 180, "symmetry": "A (∥ c)", "relative_intensity": 23, "raman_active": true, "kinetic_energy": "Zn 61%, Se 34%", "motion": "stretches Zn–Se"}, {"frequency_cm-1": 187, "symmetry": "E (⊥ c)", "relative_intensity": 46, "raman_active": true, "kinetic_energy": "Se 69%, Zn 28%", "motion": "stretches Zn–Se"}, {"frequency_cm-1": 197, "symmetry": "A (∥ c)", "relative_intensity": 21, "raman_active": true, "kinetic_energy": "Se 85%"}, {"frequency_cm-1": 202, "symmetry": "E (⊥ c)", "relative_intensity": 15, "raman_active": true, "kinetic_energy": "Se 63%, Zn 36%", "motion": "stretches Zn–Se"}, {"frequency_cm-1": 203, "symmetry": "A (∥ c)", "relative_intensity": 0, "raman_active": true, "kinetic_energy": "Se 93%", "motion": "stretches Ga–Se"}, {"frequency_cm-1": 228, "symmetry": "A (∥ c)", "relative_intensity": 3, "raman_active": true, "kinetic_energy": "Ga 51%, Se 46%", "motion": "stretches Ga–Se"}, {"frequency_cm-1": 234, "symmetry": "A (∥ c)", "relative_intensity": 71, "raman_active": true, "kinetic_energy": "Ga 45%, Se 32%, Zn 23%", "motion": "stretches Ga–Se"}, {"frequency_cm-1": 236, "symmetry": "E (⊥ c)", "relative_intensity": 100, "raman_active": true, "kinetic_energy": "Ga 54%, Se 44%", "motion": "stretches Ga–Se"}, {"frequency_cm-1": 238, "symmetry": "A (∥ c)", "relative_intensity": 0, "raman_active": true, "kinetic_energy": "Zn 48%, Se 35%, Ga 17%", "motion": "stretches Zn–Se"}, {"frequency_cm-1": 242, "symmetry": "E (⊥ c)", "relative_intensity": 23, "raman_active": true, "kinetic_energy": "Se 51%, Ga 38%", "motion": "stretches Ga–Se"}, {"frequency_cm-1": 249, "symmetry": "E (⊥ c)", "relative_intensity": 37, "raman_active": true, "kinetic_energy": "Se 44%, Zn 36%, Ga 20%", "motion": "stretches Zn–Se"}]}, "structure": {"cell": {"a": 6.867, "c": 19.353}, "sites": [["Zn", "9b", 0.0062, 0.315, 0], ["Ga", "3a", 0, 0, 0.1646], ["Ga", "3a", 0, 0, 0.5009], ["Se", "3a", 0, 0, 0.2908], ["Se", "3a", 0, 0, 0.6273], ["Se", "3a", 0, 0, 0.9475], ["Se", "9b", 0.0045, 0.3365, 0.4604]], "relaxed_in": "r²SCAN", "starting_structure": "a calculated one, made by putting other elements into a structure from the Materials Project or the Crystallography Open Database and relaxing it with the learned potential PET-OMat"}, "ground_state": {"method": "r²SCAN", "program": "dft", "energy_above_hull_meV_per_atom": 23, "magnetic_order": "none"}, "notes_on_the_results": {"notes": ["The Born charges, as means over directions and each element's atoms, are 2.01 for Zn, 2.61 for Ga and −1.87 for Se. A line's dipole needn't follow from the mean Born charges, since their principal values run from −2.39 to −0.91 for Se."]}, "run_times": {"this_property": ["r²SCAN DFPT Γ-point phonons, permittivity and Born charges with their ground state (11 atoms, 4×4×4 k-mesh, further k-points of its own for the field's response): 82 s on 16 vCPUs (AMD EPYC)."]}}